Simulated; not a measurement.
{"series": "HfO2 with 4 X on cation sites, 2 Si on cation sites and 2 anion vacancies, in a cell of 32 formula units, stress-free", "what_changes": "the element X", "about": "These values are gathered from the members' own records, and the series may have further members that aren't given here. A pair of members is compared in the methods that have both. The methods disagree on it if two put it in opposite orders, each by more than any stated margin, and it's otherwise too close to tell if one is within that margin. Signs are counted likewise. A percentage is null where the mean size is within the margin. Agreement between methods doesn't show that they're right.", "quantities": [{"quantity": "the monoclinic (P2₁/c) phase's energy over the polar phase's, in meV per formula unit"}, {"quantity": "the tetragonal (P4₂/nmc) phase's energy over the polar phase's, in meV per formula unit"}, {"quantity": "the polar phase's gap, in eV", "methods_and_checks": ["DFT, from structures that the learned potential PET-MAD proposed. Each semilocal functional has its own relaxations, and any other method is a single point on those of r²SCAN+rVV10. The gap counts a defect's level. The nearest checks against measurements follow. The HSE06 gap, against a film of Hf0.5Zr0.5O2: 6% too high on 1 value (mark 10%). This met our marks."], "agreement": {"margin": 0.03, "all methods": {"on_each_pair's_order": {"agree": 5, "disagree": 0, "too_close_to_tell": 1}}, "r²SCAN against r²SCAN+rVV10": {"on_each_pair's_order": {"agree": 6, "disagree": 0}, "mean_difference": 0.115, "mean_absolute_difference_as_percent_of_the_mean_size": 2.6}, "PBEsol against r²SCAN+rVV10": {"on_each_pair's_order": {"agree": 6, "disagree": 0}, "mean_difference": -0.493, "mean_absolute_difference_as_percent_of_the_mean_size": 11.1}, "LDA against r²SCAN+rVV10": {"on_each_pair's_order": {"agree": 5, "disagree": 0, "too_close_to_tell": 1}, "mean_difference": -0.523, "mean_absolute_difference_as_percent_of_the_mean_size": 11.7}, "HSE06 against r²SCAN+rVV10": {"on_each_pair's_order": {"agree": 6, "disagree": 0}, "mean_difference": 1.14, "mean_absolute_difference_as_percent_of_the_mean_size": 25.6}}}, {"quantity": "the barrier to uniform reversal across the cation planes, in meV per formula unit"}, {"quantity": "the barrier on the lowest free path found, in meV per formula unit"}, {"quantity": "the polarisation that reverses across the cation planes, in μC/cm²", "methods_and_checks": ["DFT, from structures that the learned potential PET-MAD proposed. Each semilocal functional has its own relaxations, and any other method is a single point on those of r²SCAN+rVV10. The nearest checks against measurements follow, for r²SCAN+rVV10. The polarisation by the tetragonal route, against spontaneous ones inferred from Y-doped HfO2 films: 12% off on 3 values (mark 20%). This met our marks. That polarisation, against √3 times the remanent one of (111) HfO2 films with Ce, Y or Zr: 2.1 times as large on 5 values (mark 20%); the changes are 46% off; 2 of 2 go the right way. This missed our marks. A remanent value counts only the part of a film that is polar and switches."], "agreement": {"margin": 0.3, "all methods": {"on_each_pair's_order": {"agree": 0, "disagree": 0, "too_close_to_tell": 1}}, "r²SCAN against r²SCAN+rVV10": {"on_each_pair's_order": {"agree": 0, "disagree": 0, "too_close_to_tell": 1}, "mean_difference": 2.65, "mean_absolute_difference_as_percent_of_the_mean_size": 3.5}, "PBEsol against r²SCAN+rVV10": {"on_each_pair's_order": {"agree": 1, "disagree": 0}, "mean_difference": -0.3, "mean_absolute_difference_as_percent_of_the_mean_size": 0.4}, "LDA against r²SCAN+rVV10": {"on_each_pair's_order": {"agree": 0, "disagree": 0, "too_close_to_tell": 1}, "mean_difference": -0.9, "mean_absolute_difference_as_percent_of_the_mean_size": 1.2}}}]}